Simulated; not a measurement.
{"formula": "Cs3WCl2F6", "space_group": "C2/m", "property": "orbital make-up of the electronic states", "method": {"name": "r²SCAN+U (U = 3 eV on W), with Löwdin's projections of the states", "program": "our DFT code", "known_error": "In our tests on eleven compounds of Cr to Ni, VASP's U, which acts on other orbitals than our DFT code's, gave the d states 1 to 9 points more of the valence edge, in one made the lowest empty state another band's, and moved the d states' centre up by up to 0.4 eV and the anion's p down by up to 0.6 in the five where those were compared, while another choice of orbitals often changes a share by 10 to 60% of itself."}, "notes": ["Our DFT code projects the states on free atoms' orbitals, made orthogonal by Löwdin's method, and our own script averages over energy, so counts and shares are approximate.", "A shell's centre is the mean energy of the middle 80% of its filled states, over all its element's atoms, and its marks are the means around their 10% and 90% points. Its count includes its share of the bonds, so a formally empty shell has one too.", "What a shell has below the lowest energy that is counted, as in the 2s bands of N, O and F, is left out, so its count can be short.", "Energies are from the valence-band top, and states are counted down to −12 eV, or −17 for Cs 5p. A shell may have gaps between its marks, so its centre is a mean and needn't be a level. Weight in a distant band can pull a mark far out, and the centre too.", "The U lowers the filled states of the shell that it acts on and raises the empty ones, so these figures depend on its size.", "The shares of the highest filled and the lowest empty state are means over any states that are degenerate with them. Those within 0.3 eV can differ, since a flatter band nearby can outweigh that state.", "The rest of the states lies in shells that aren't named, such as most elements' outer s, or in no orbital, as between the atoms. Most metals' empty p shells aren't projected on, so their neighbours' counts and shares take in part of that weight.", "The empty d shell of Cs isn't projected on, so the other atoms' shares take in part of that weight.", "These states are calculated without spin–orbit coupling, which would split Cs 5p and W 5d.", "The remaining notes are on the crystal's structure and ground state.", "The gap in r²SCAN+U may be too narrow, but a U on Mo or W can also open a gap in a crystal that is really a metal.", "The magnetic orders were compared without spin–orbit coupling, which is strong on W, and can change which is lowest.", "r²SCAN+U can choose the wrong magnetic order, or give one to a crystal that really has none.", "A U can give moments to a compound with one d electron that really has none, as it does the metal SrVO₃, and VO₂, whose ions really pair."], "caution": "The crystal's structure or ground state is in some doubt; see the notes after the results.", "values": {"filled_shells": {"Cs 5p": {"electrons_per_atom": 6.0, "centre_eV": -6.89, "lower_mark_eV": -7.4, "upper_mark_eV": -6.4}, "W 5d": {"electrons_per_atom": 2.9, "centre_eV": -5.72, "lower_mark_eV": -7.3, "upper_mark_eV": 0.0}, "Cl 3p": {"electrons_per_atom": 5.8, "centre_eV": -0.91, "lower_mark_eV": -1.2, "upper_mark_eV": -0.7}, "F 2p": {"electrons_per_atom": 5.5, "centre_eV": -4.93, "lower_mark_eV": -6.9, "upper_mark_eV": -3.8}}, "shares_within_0.3_eV_of_the_valence_band_top_percent": {"W 5d": 57, "F 2p": 40, "the rest": 4}, "shares_within_0.3_eV_of_the_conduction_band_bottom_percent": {"W 5d": 71, "F 2p": 24, "the rest": 5}, "shares_of_the_highest_filled_state_percent": {"W 5d": 57, "F 2p": 40, "the rest": 3}, "shares_of_the_lowest_empty_state_percent": {"W 5d": 70, "F 2p": 24, "the rest": 6}, "other_spins_edge_below_the_valence_band_top_eV": 0.63, "other_spins_edge_above_the_conduction_band_bottom_eV": 0.44, "top_and_bottom_have_opposite_spins": false}, "structure": {"cell": {"a": 16.821, "b": 8.341, "c": 5.092, "beta": 90.69}, "sites": [["Cs", "2a", 0, 0, 0], ["Cs", "4f", 0.25, 0.25, 0.5], ["W", "2d", 0, 0.5, 0.5], ["Cl", "4i", 0.1956, 0, 0.9935], ["F", "4i", 0.3939, 0, 0.364], ["F", "8j", 0.035, 0.3316, 0.2772]], "relaxed_in": "r²SCAN+U (U = 3 eV on W)", "starting_structure": "a calculated one from the Alexandria database"}, "ground_state": {"method": "r²SCAN+U", "program": "our DFT code", "energy_above_hull_meV_per_atom": 52, "magnetic_order": "ferromagnetic", "kind_of_order_is_decided_in_this_method": false}, "notes_on_the_results": {"notes": ["The highest energy at which Cs 5p holds most of the states is −6.48 eV, with no empty range between that and the next filled states.", "The remaining notes are on the crystal's structure and ground state.", "The magnetic order is undecided, since the lowest states are too close to rank with confidence.", "The electrons with a U may settle in several states, and this is the lowest that a search found in this cell."]}, "run_times": {"this_property": ["Our DFT code, r²SCAN+U single point with density of states (12 atoms, 80 k-points, 704-point k-mesh for the density of states, spin-polarised): 2.1 min on 16 vCPUs (Intel Xeon)."]}}